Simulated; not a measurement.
{"formula": "Ce2Np2N7", "space_group": "Fd-3m", "property": "effective masses", "method": {"name": "r²SCAN without spin–orbit coupling or phonons, as the bare bands' conductivity masses, averaged over each edge's carriers at 300 K", "program": "The DFT code and BoltzTraP2 26.3.1"}, "notes": ["The distance to the next band is the least at one k-point, among the states within 0.1 eV of the edge.", "The masses are averaged over magnetic domains.", "A density-of-states mass is that of one band with both spins which would hold as many carriers.", "The moments are held in their order, which a real crystal may have lost at 300 K. Another order, even of nearly the same energy, can halve or double a heavy mass.", "In reality an actinide's 5f bands are much changed by spin–orbit coupling and by correlation, which are left out, so the figures for any edge that is made of them are only a rough guide.", "The remaining notes are on the crystal's structure and ground state.", "A partly filled 5f shell has several states in r²SCAN, and a calculation can end in one that is up to 0.1 eV per atom above the lowest, with another gap and another ranking of the magnetic orders.", "The ground state's moments on neptunium are the spins alone, without the orbital moments that spin–orbit coupling brings. The real moments on neptunium, and their order, may be quite different, or they may vanish.", "r²SCAN puts the filled 5f levels of neptunium too high and the empty ones too low, so the real gap may be much wider than r²SCAN's.", "The ground state's two gaps alone don't show whether spin–orbit coupling has inverted the bands.", "With spin–orbit coupling a gap in r²SCAN is usually too narrow, unless the bands are inverted, so it needn't be nearer the real one than the gap without.", "r²SCAN can choose the wrong magnetic order, or give one to a crystal that really has none."], "caution": "Some of these results are doubtful; see the notes after them.", "structure": {"origin_choice": 2, "cell": {"a": 10.711}, "sites": [["Ce", "16c", 0, 0, 0], ["Np", "16d", 0.5, 0.5, 0.5], ["N", "8a", 0.125, 0.125, 0.125], ["N", "48f", 0.4133, 0.125, 0.125]], "relaxed_in": "r²SCAN", "starting_structure": "a calculated one from the Alexandria database"}, "values": {"electron_mass_mₑ": 7.7, "electron_density_of_states_mass_mₑ": 4.3, "effective_density_of_conduction_states_at_300_K_per_cm3": 2.2e+20, "conduction_bottom_at": "X", "distance_to_the_next_conduction_band_of_its_spin_eV": 0.09, "distance_to_the_conduction_bottom_of_the_other_spin_eV": 0.04, "hole_mass_mₑ": 13, "hole_density_of_states_mass_mₑ": 5.7, "effective_density_of_valence_states_at_300_K_per_cm3": 3.5e+20, "valence_top_at": "X", "distance_to_the_next_valence_band_of_its_spin_eV": 0.0, "distance_to_the_valence_top_of_the_other_spin_eV": 0.06}, "ground_state": {"method": "r²SCAN", "program": "dft", "energy_above_hull_meV_per_atom": 11, "magnetic_order": "ferromagnetic"}, "notes_on_the_results": {"notes": ["Spin–orbit coupling, which is left out, takes much of r²SCAN's gap, so the real masses may be far from these, and even several times lighter.", "HSE06 puts the conduction bottom at Γ, so the electrons' masses may differ from these.", "The gap of these bands, 0.57 eV, is well under HSE06's, 1.63, so their edges may be other states than the real ones, or have other shapes.", "The conduction band may be cerium's 4f, which r²SCAN misplaces.", "The remaining notes are on the crystal's structure and ground state.", "In its magnetic order, a distortion strains the crystal by up to 0.6% and shifts atoms by up to 0.03 Å, which is averaged out in the structure that is given."], "on_the_method": {"known_error": "We have no test on magnets or on bands as narrow as its electrons' and holes', whose masses depend strongly on the functional, and whose real carriers often hop as small polarons."}}, "run_times": {"this_property": ["r²SCAN single point with band energies, 5 runs (22 atoms, 5×5×5 k-mesh, spin-polarised): from 32 s (bands at 6 k-points) to 3.3 min (bands at 320 k-points) on 16 vCPUs, summing to 7.7 min.", "BoltzTraP2, band interpolation and Boltzmann transport (22 atoms, 16 bands, 243 irreducible k-points): 8 s on 4 vCPUs (Intel Xeon).", "Together these used 2.1 vCPU-hours."]}}